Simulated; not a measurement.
{"material": "Pm-3m LuMg(100) on Fm-3m La(100)", "family": "joints between two conductors", "design": {"substrate": "La Fm-3m", "film": "LuMg", "fit": 1}, "method": "One abrupt interface between two stoichiometric slabs in vacuum, at 0 K, with the film strained to the substrate. Indices are on the axes of each space group's standard setting. Each crystal was relaxed beforehand in r²SCAN+rVV10 in VASP. The learned potential PET-MAD ranked its faces and endings, and with D3 chose the arrangement, and but for magnetic metals and some other magnets set the film's thinning and inner displacements and each slab's far face, which DFT holds as they are. r²SCAN+rVV10 in our DFT code (PAW, 480 eV, dipole correction) relaxed up to 6 Å on each side of the interface, and the same atoms of each slab alone, for up to three pairs of endings. The values are those of the pair with the highest work of separation less the cost of its two cuts, which is the potential's less what the bare slabs gain in DFT.", "check_against_measurements": {"summary": "The works were compared with published values for 30 pairs. The 6 pairs of solid elements, whose values rest on estimated surface energies, were 0.27 J/m² off (root mean square), but the 24 of a metal on a carbide, nitride or boride, mostly measured as liquid drops and then raised by 28% (the median by which the solid metals' calculated surface energies exceed their liquids' measured surface tensions), were 1.3 J/m² too high on average, and their differences hardly beat predicting none (1.15 against 1.26 J/m²). The work functions of 41 faces, nearly all of elements, were 0.31 eV off, and 0.11 eV too low on average. Works between other compounds, and the distance, are unchecked. About a fifth of the library was added after this comparison: most of its magnets, ordered alloys and semimetals, every crystal of over 24 atoms, and those with Pr, Nd or a noble gas.", "properties": {"work of separation": {"bar": "missed, with an error in a change of 1.18 J/m², against a bar of 0.45 and 1.44 for predicting no change", "least_change_taken_as_resolved": "1.45 J/m²"}, "contact potential": {"bar": "missed, with an error in a change of 0.41 eV, against a bar of 0.30 and 0.82 for predicting no change", "least_change_taken_as_resolved": "0.45 eV"}}}, "known_limit": "Where our DFT code holds a lanthanide's 4f shell in the core, it uses pslibrary's PAW files with an added f projector. That projector was set by agreement with VASP, so a repeat in VASP isn't wholly independent.", "warnings": ["The 4f electrons of Lu are held in the core, as for a trivalent atom, by pslibrary's PAW files with an added f projector that was set by agreement with VASP.", "Nothing tests how far the two crystals would react in time, or whether this interface could be grown. Other faces, endings or oxygen contents can give very different values."], "substrate": {"formula": "La", "space_group": "Fm-3m", "lattice_lengths_A": [5.255, 5.255, 5.255], "face": "(100)", "cells_in_the_ending": 1, "outer_planes_before_relaxing": "La, La at 2.6 Å", "bare_work_function_eV": 2.8}, "film": {"formula": "LuMg", "space_group": "Pm-3m", "lattice_lengths_A": [3.71, 3.71, 3.71], "face": "(100)", "cells_in_the_ending": 1, "outer_planes_before_relaxing": "Lu, Mg at 1.9 Å", "on_the_relaxed_bare_face": "each element's outermost atom lies at a depth of 0.0 Å for Lu and 1.8 Å for Mg", "note": "The lattice lengths are the unstrained crystal's, and the bare levels the strained film's.", "bare_work_function_eV": 3.22}, "fit": "1 cell of LuMg(100) on 1 of La(100), with [001] along [011], in 13.8 Å² and 13 atoms; the film is strained by +0.2% and +0.2% in the plane and −0.1% along its normal", "values": {"work_of_separation_J_per_m2": 2.16, "shortest_distance_across_A": 3.61, "contact_potential_eV": 0.42}, "standard_errors": {}, "definitions": {"work_of_separation_J_per_m2": "The energy to part the interface into two relaxed slabs, with the film still strained.", "shortest_distance_across_A": "The shortest distance between an atom of the substrate and one of the film.", "contact_potential_eV": "The film's work function less the substrate's, on the bare faces that join."}, "search": ["the learned potential PET-MAD, with D3's dispersion, relaxed 32 placings of 2 pairs of endings, and has a work of separation of 2.35 J/m² for this one", "LuMg ends, before relaxing and in one cell of its face, in Lu, Mg at 1.9 Å"], "other_endings": ["in the same DFT with LuMg ending in Mg, Lu at 1.9 Å, which ranks 0.27 J/m² behind: contact potential +0.75 eV and work of separation 1.89 J/m², with a bare work function of 3.55 eV for LuMg and Mg–La nearest across (its joined cell's furthest atom, of La, moved 0.26 Å)"], "bonding": "shortest distance across 3.61 Å (Lu–La, the film's atom first); contacts within 1.17 times their covalent radii and 0.7 Å of both atoms' shortest: Lu–La 29.0 per nm² at 3.61 Å", "structure": {"cell_A": [[3.716, 0.0, 0.0], [0.0, 3.716, 0.0], [0.0, 0.0, 40.32]], "symbols": "La La La La La Mg Lu Mg Lu Mg Lu Mg Lu", "substrate_atoms": 5, "positions_from_the_learned_potential_A": [[0.0, 3.7, 7.39], [1.86, 1.85, 9.74], [0.0, 0.0, 12.45], [1.84, 1.85, 14.93], [3.69, 3.71, 17.67], [3.7, 3.7, 32.93], [1.84, 1.84, 31.04], [3.7, 3.7, 29.19], [1.84, 1.84, 27.38], [3.7, 3.7, 25.52], [1.84, 1.85, 23.69], [3.7, 3.7, 21.86], [1.83, 1.85, 20.06]], "relaxed_positions_A": [[0.0, 3.7, 7.39], [1.86, 1.85, 9.74], [0.0, 0.0, 12.45], [1.85, 1.86, 15.09], [3.7, 3.71, 17.51], [3.7, 3.7, 32.97], [1.84, 1.85, 31.07], [3.7, 3.71, 29.23], [1.84, 1.85, 27.41], [3.7, 3.71, 25.56], [1.84, 1.85, 23.7], [3.7, 3.71, 21.82], [1.84, 1.85, 19.98]], "largest_force_eV_per_A": 0.042}, "run_times": ["structure search with the learned potential PET-MAD and D3 (13 atoms): 74 s on 16 vCPUs (AMD EPYC).", "r²SCAN+rVV10 relaxation of a slab in our DFT code, 4 runs (8 to 13 atoms): 24 to 94 s each on 16 vCPUs (Intel Xeon).", "r²SCAN+rVV10 single point of a slab in our DFT code, 4 runs (8 to 13 atoms): 16 to 101 s each on 16 vCPUs (Intel Xeon).", "r²SCAN+rVV10 relaxation of a slab in our DFT code (5 atoms): 32 s on 16 vCPUs (Intel Xeon).", "r²SCAN+rVV10 single point of a slab in our DFT code (5 atoms): 13 s on 16 vCPUs (Intel Xeon)."]}